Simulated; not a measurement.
{"formula": "RbBeVO4", "space_group": "Pna2_1", "property": "relaxed structure and formation energy", "method": {"name": "r²SCAN", "program": "dft", "known_error": "On oxides and halides in our tests, it missed measured formation enthalpies by 0.07 eV per atom and volumes by 1% on average. Its competing phases and elements may have used any of our builds. Put on one zero, their energies agreed within 0.13 meV per atom in nine of ten, but about one magnetic run in fifty ended in another state."}, "notes": ["A learned potential took the relaxation's first steps, and DFT finished it. No distortion of lower symmetry was looked for, except any that an order of spins or orbitals brings, so the crystal may be unstable against one.", "The hull is built from a list of measured and predicted phases of these elements, in the same method. Most of those were relaxed by a learned potential and then loosely by DFT, which in a few left the potential's cell as it was.", "In our tests the cohesive energies of 22 transition metals missed by 0.4 eV per atom on average, and a compound carries its elements' errors in proportion.", "A label such as O1 counts that element's sites, in the structure's order.", "The formation energy is relative to bcc Rb, hcp Be, bcc V and O₂ molecules.", "In a chromate or an alkali metal's vanadate, the gap in r²SCAN can be too wide, as four were by 15 to 23% in our tests."], "values": {"formation_energy_eV_per_atom": -2.674, "energy_above_hull_meV_per_atom": 8, "cohesive_energy_eV_per_atom": 5.61, "band_gap_eV": 3.89, "gap_is_direct": false, "least_direct_gap_eV": 3.91, "density_g_per_cm3": 3.35, "volume_Å3_per_atom": 14.82, "magnetic_order": "none", "dimensions_of_bonding": 3, "is_polar": true, "nearest_neighbours_Å": {"Be–O": 1.62, "V–O": 1.68, "Rb–O": 2.87}, "neighbours": {"Rb": "11 O at 2.87 to 3.52 Å [1 more O at 3.77 Å]", "Be": "4 O (2 at 1.62, 1 at 1.63 and 1 at 1.64 Å) [BeO₄ tetrahedron]", "V": "4 O (1 at 1.68, 2 at 1.71 and 1 at 1.72 Å) [VO₄ tetrahedron]", "O1": "1 Be at 1.63 Å, 1 V at 1.68 Å and 3 Rb (1 at 3.20, 1 at 3.34 and 1 at 3.35 Å)", "O2": "1 Be at 1.62 Å, 1 V at 1.71 Å and 2 Rb at 2.96 and 3.13 Å", "O3 and O4": "1 Be at 1.62 to 1.64 Å, 1 V at 1.71 to 1.72 Å and 3 Rb (1 at 2.87 to 2.89 and 2 at 3.35 to 3.52 Å)"}, "shortest_distances_of_other_pairs_Å": {"Be–V": 3.04, "Rb–Be": 3.54, "Rb–V": 3.62}, "lowest_mixture_of_other_formulas": [{"formula": "RbVO3", "space_group": "Pbcm", "share_of_atoms": 0.714, "formation_energy_eV_per_atom": -2.543, "structure_is_from": "the Materials Project"}, {"formula": "BeO", "space_group": "P6_3mc", "share_of_atoms": 0.286, "formation_energy_eV_per_atom": -2.978, "structure_is_from": "the Materials Project"}], "energy_above_that_mixture_meV_per_atom": -7}, "structure": {"cell": {"a": 8.555, "b": 9.153, "c": 5.3}, "sites": [["Rb", "4a", 0.0053, 0.2122, 0], ["Be", "4a", 0.1934, 0.4138, 0.4826], ["V", "4a", 0.1939, 0.5784, 0.9817], ["O", "4a", 0.0029, 0.4215, 0.4845], ["O", "4a", 0.2417, 0.2488, 0.403], ["O", "4a", 0.2375, 0.0278, 0.7725], ["O", "4a", 0.24, 0.9556, 0.2604]], "relaxed_in": "r²SCAN", "before_relaxation": {"source": "a guess, made by putting other elements into another crystal's structure, and relaxing or resizing it with learned potentials", "space_group": "Pna2_1", "cell": {"a": 8.861, "b": 9.138, "c": 5.291}, "sites": [["Rb", "4a", 0.0094, 0.2089, 0], ["Be", "4a", 0.1877, 0.411, 0.4884], ["V", "4a", 0.1891, 0.58, 0.9875], ["O", "4a", 0.003, 0.4108, 0.485], ["O", "4a", 0.2403, 0.2476, 0.4084], ["O", "4a", 0.2472, 0.0282, 0.7811], ["O", "4a", 0.2494, 0.9535, 0.2678]]}}, "notes_on_the_results": {"notes": ["Through its 4 O, Be shares corners with 4 V. Through its 4 O, V shares corners with 4 Be. That count leaves out Rb.", "The crystal lies 8 meV per atom above another structure of this formula, one from our own calculations in space group F-43m. That structure has a formation energy of −2.682 eV per atom and 16.0 Å³ per atom, and is listed with 7 atoms in its primitive cell. On its own mesh of k-points, that structure's gap is 3.8 eV in r²SCAN.", "No moments survive from a start with parallel spins.", "The band gap is indirect, from a point near k = (0, 0, 0.35) to Γ. The least direct gap lies at Γ. Here k is in the reciprocal axes of the conventional cell."]}, "run_times": {"relaxation_and_ground_state": ["The learned potential PET-OMat, first guess at the structure, which DFT may not use (28 atoms): 8 s on 4 vCPUs (AMD EPYC).", "r²SCAN single point (28 atoms, 24 k-points, spin-polarised): 42 s on 4 vCPUs (Intel Xeon).", "r²SCAN single point (28 atoms, 90 k-points): 22 s on 16 vCPUs (Intel Xeon).", "r²SCAN relaxation (28 atoms, 24 k-points, 5 steps): 7 s on 16 vCPUs (AMD EPYC).", "r²SCAN single point with band energies, 2 runs (28 atoms, 24 k-points): 16 s (bands at 15 k-points) and 19 s (bands at 36 k-points) on 16 vCPUs (Intel Xeon).", "r²SCAN single point with band energies (28 atoms, 24 k-points, bands at 12 k-points): 28 s on 4 vCPUs (Intel Xeon).", "Together these used 22 vCPU-minutes."]}}